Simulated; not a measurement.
{"formula": "KYbW2O8", "space_group": "C2/c", "property": "relaxed structure and ground state", "method": {"name": "r²SCAN0", "program": "dft", "in_general": "The crystal is relaxed with density functional theory in a plane-wave PAW code, using r²SCAN0, a hybrid of r²SCAN with a quarter of exact exchange, with spin. DFT starts from a learned potential's guess (PET-MAD or PET-OMat) where that lies near the starting structure, and from the starting structure too where the guess goes far. A few collinear magnetic orders are tried wherever a moment survives, and the relaxation keeps the starting symmetry unless such an order lowers it. All this is at 0 K, for perfectly ordered crystals, without zero-point energy, spin–orbit coupling, a Hubbard U or long-range dispersion forces. Here r²SCAN relaxes each crystal first and searches its magnetic orders. r²SCAN0 then relaxes it again on a coarser k-mesh, and its energy is corrected to the usual mesh by the change that r²SCAN shows between the two. In HSE06, where we tested it, that leaves an error of about 2 meV per atom in an insulator, and up to 20 in a metal. Where both functionals give a crystal no moments and a gap of over 0.15 eV, and r²SCAN shows that the coarser mesh displaces its structure, that is corrected in the same way."}, "notes": ["Yb's 4f electrons are in the valence. Functionals often place such levels poorly, and we haven't tested r²SCAN0 on them."], "values": {"volume_Å3_per_atom": 12.73, "density_g_per_cm3": 7.7, "formation_energy_eV_per_atom": -2.699, "band_gap_eV": 6.3, "least_direct_gap_eV": 6.3, "magnetic_order": "antiferromagnetic", "net_spin_moment_μB_per_formula_unit": 0.0, "largest_atomic_spin_moment_μB": 1.0}, "structure": {"cell": {"a": 10.571, "b": 10.236, "c": 7.454, "beta": 130.77}, "sites": [["K", "4e", 0, 0.2013, 0.25], ["Yb", "4e", 0, 0.7727, 0.25], ["W", "8f", 0.1975, 0.5003, 0.7349], ["O", "8f", 0.0225, 0.3913, 0.9679], ["O", "8f", 0.1263, 0.083, 0.6892], ["O", "8f", 0.1912, 0.4247, 0.4431], ["O", "8f", 0.222, 0.1571, 0.1242]], "relaxed_in": "r²SCAN0", "starting_structure": "a calculated one from the Materials Project", "before_relaxation": {"space_group": "C2/c", "cell": {"a": 11.215, "b": 10.847, "c": 7.488, "beta": 131.01}, "sites": [["K", "4e", 0, 0.2136, 0.25], ["Yb", "4e", 0, 0.7749, 0.25], ["W", "8f", 0.1947, 0.4967, 0.7015], ["O", "8f", 0.01, 0.3902, 0.961], ["O", "8f", 0.1493, 0.1068, 0.7021], ["O", "8f", 0.1848, 0.4412, 0.4371], ["O", "8f", 0.1944, 0.1422, 0.1247]]}}, "notes_on_the_results": {"notes": ["Relaxed KYbW₂O₈: space group C2/c, 24 atoms in the primitive cell, 12.73 Å³ per atom, 7.70 g/cm³", "Neighbours: K has 12 O at 2.75 to 3.35 Å [2 more O at 3.82 Å]. Yb has 8 O (6 at 2.23 to 2.29 and 2 at 2.70 Å). W has 6 O at 1.77 to 2.27 Å [WO₆ octahedron, uneven bonds, angles 73 to 104°]. O1 has 2 W at 1.95 and 2.09 Å, 1 Yb at 2.24 Å and 1 K at 2.99 Å. O2 has 1 W at 1.77 Å, 1 Yb at 2.23 Å and 2 K at 2.87 and 3.35 Å. O3 has 2 W at 1.77 and 2.27 Å (134° apart) and 2 K at 2.75 and 2.79 Å. O4 has 1 W at 1.81 Å, 2 Yb at 2.29 and 2.70 Å and 1 K at 3.08 Å. The shortest W–W distance is 3.26 Å, Yb–W 3.53 Å, K–W 3.63 Å and K–Yb 3.74 Å.", "DFT ends in this structure both from the starting structure and from a learned potential's guess. Those two relaxations were in r²SCAN, from whose result r²SCAN0 went on.", "Formation energy: −2.699 eV per atom, from bcc K (space group Im-3m), fcc Yb (space group Fm-3m), bcc W (space group Im-3m) and O₂ molecules.", "Magnetism: undecided, since r²SCAN0 can't rank its best parallel and opposed orders. The results here are for the one that is antiferromagnetic, with no net moment. Spins are opposed in all of the Yb–Yb pairs at 4.04 Å. The spins form alternating (111) layers, 3.4 Å apart. The moments within atomic spheres, whose radii are about 0.4 of each atom's shortest bond and so grow with it, are Yb ±1.00 μB. r²SCAN searched the magnetic orders from 11 collinear starts, and its best with opposed spins was then relaxed in r²SCAN0 too. In r²SCAN0 that lies within 0.1 meV per Yb of parallel spins, which is too little to rank them. The order that can't be ranked against this one has a net moment. The hybrid's coarser k-mesh shifts r²SCAN's own difference between the two by 6 meV per Yb, and may shift the hybrid's by much of that. So that difference isn't given as the energy between orders. In r²SCAN itself, the best order with opposed spins lies 3.9 meV per Yb below parallel spins.", "r²SCAN had relaxed the crystal to 12.91 Å³ per atom.", "Band gap (r²SCAN0): 6.30 eV, direct. That is in the zone of the magnetic cell, which is twice as large as the crystal's primitive cell and folds its bands. On this structure r²SCAN's gap is 1.01 eV, and its least direct gap is 1.02 eV."]}, "run_times": {"this_calculation": ["The learned potential PET-MAD, first guess at the structure, which DFT may not use (24 atoms): 14 s on 4 vCPUs (AMD EPYC).", "r²SCAN single point, 5 runs: from 15 s (24 atoms, 45 k-points, light settings) to 6.7 min (24 atoms, 3×3×3 k-mesh, spin-polarised) on 4 vCPUs (AMD EPYC), summing to 12 min.", "r²SCAN single point, 17 runs (spin-polarised): from 29 s (24 atoms, 48 k-points, light settings) to 9.2 min (48 atoms, 24 k-points, light settings) on 16 vCPUs, summing to 50 min.", "r²SCAN single point, 4 runs (48 atoms, spin-polarised): from 16 min to 29 min (both of those: 75 k-points) on 32 vCPUs, summing to 89 min.", "r²SCAN relaxation, 5 runs (24 atoms, spin-polarised): from 58 s (3×3×3 k-mesh, 2 steps) to 8.1 min (128 k-points, 6 steps) on 16 vCPUs, summing to 21 min.", "r²SCAN relaxation (48 atoms, 18 k-points, spin-polarised, 2 steps): 9.7 min on 32 vCPUs (Intel Xeon).", "r²SCAN relaxation, with its SCF unconverged (48 atoms, 18 k-points, spin-polarised): 5.0 min on 16 vCPUs (Intel Xeon).", "r²SCAN single point, with its SCF unconverged, 2 runs (48 atoms, spin-polarised): 8.4 min (75 k-points) and 10 min (64 k-points) on 16 vCPUs.", "r²SCAN0 single point, 2 runs (spin-polarised): 6.7 min (24 atoms, 2×2×2 k-mesh) and 74 min (48 atoms, 4 k-points) on 16 vCPUs (AMD EPYC).", "r²SCAN0 relaxation, 2 runs (spin-polarised, 7 steps): 26 min (24 atoms, 2×2×2 k-mesh) and 2.6 h (48 atoms, 4 k-points) on 16 vCPUs (AMD EPYC).", "r²SCAN single point with band energies, with its SCF unconverged, 2 runs (48 atoms, 75 k-points, spin-polarised): 7.8 min (bands at 38 k-points) and 18 min (bands at 96 k-points) on 16 vCPUs.", "r²SCAN single point with band energies, 2 runs (48 atoms, 75 k-points, spin-polarised): 11 min (bands at 38 k-points) and 12 min (bands at 96 k-points) on 32 vCPUs (AMD EPYC).", "r²SCAN0 single point with band energies (48 atoms, 18 k-points, bands at 2 k-points, spin-polarised): 2.5 h on 32 vCPUs (AMD EPYC).", "Together these used 247 vCPU-hours."]}}